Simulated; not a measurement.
{"formula": "Ag4TeSe", "space_group": "Amm2", "property": "Bader charges", "method": {"name": "r²SCAN, with Bader's analysis of the density", "program": "our DFT code", "known_error": "In our tests on over 100 crystals, our DFT code's and VASP's mean charges of an element differed by 0.01 e in the median, and by about 0.3 e at most, in perchlorates, where our DFT code's match a calculation with all the electrons."}, "notes": ["A Bader charge is not an oxidation state: in a salt it's usually smaller, and in an alloy it also counts how the atoms share the space.", "Our own script averages the atoms' charges, and gives any maximum of the density on a bond between two like atoms of a non-metal or metalloid to those atoms.", "Electrons between the atoms, as in an electride, count as an atom's unless the density has a maximum there.", "The values leave out spin–orbit coupling.", "The remaining notes are on the crystal's structure and ground state.", "r²SCAN puts Cu's and Ag's filled d levels too high, so such a compound's gap is typically 0.6 to 1.1 eV too narrow, and can close."], "structure": {"cell": {"a": 6.393, "b": 7.078, "c": 6.038}, "sites": [["Ag", "8f", 0.2612, 0.203, 0], ["Te", "2a", 0, 0, 0.3093], ["Se", "2b", 0.5, 0, 0.7032]], "relaxed_in": "r²SCAN", "starting_structure": "a calculated one from the Alexandria database"}, "values": {"mean_charges_e": {"Ag": 0.24, "Te": -0.36, "Se": -0.61}, "mean_basin_volumes_Å3": {"Ag": 20.7, "Te": 29.6, "Se": 24.4}}, "ground_state": {"method": "r²SCAN", "program": "our DFT code", "energy_above_hull_meV_per_atom": 30, "magnetic_order": "none"}, "run_times": {"this_property": ["Our DFT code, r²SCAN single point with Bader charges (6 atoms, 640 k-points): 32 s on 4 vCPUs (AMD EPYC)."]}}